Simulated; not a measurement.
{"formula": "Cu3SbSe3", "space_group": "Pnma", "property": "relaxed structure and ground state", "method": {"name": "PBE0", "program": "dft", "in_general": "The crystal is relaxed with density functional theory in a plane-wave PAW code, using PBE0, a hybrid functional with a quarter of exact exchange, with spin. DFT starts from a learned potential's guess (PET-MAD or PET-OMat) where that lies near the starting structure, and from the starting structure too where the guess goes far. A few collinear magnetic orders are tried wherever a moment survives, and the relaxation keeps the starting symmetry unless such an order lowers it. All this is at 0 K, for perfectly ordered crystals, without zero-point energy, spin–orbit coupling, a Hubbard U or long-range dispersion forces. Here r²SCAN relaxes each crystal first and searches its magnetic orders. PBE0 then relaxes it again on a coarser k-mesh, and its energy is corrected to the usual mesh by the change that r²SCAN shows between the two. In HSE06, where we tested it, that leaves an error of about 2 meV per atom in an insulator, and up to 20 in a metal. Where both functionals give a crystal no moments and a gap of over 0.15 eV, and r²SCAN shows that the coarser mesh displaces its structure, that is corrected in the same way.", "caveats": ["Here k is in the reciprocal axes of the conventional cell. PBE0 is meant for wide gaps. In our tests, those that it put under 5 eV were 0.5 eV too wide on average, though ZnO's and AgCl's were a little too narrow."]}, "values": {"volume_Å3_per_atom": 21.18, "density_g_per_cm3": 6.15, "formation_energy_eV_per_atom": -0.278, "band_gap_eV": 2.16, "least_direct_gap_eV": 2.39, "magnetic_order": "none"}, "structure": {"cell": {"a": 8.05, "b": 10.622, "c": 6.937}, "sites": [["Cu", "4c", 0.2001, 0.25, 0.0677], ["Cu", "8d", 0.0984, 0.044, 0.2464], ["Sb", "4c", 0.2433, 0.25, 0.613], ["Se", "4c", 0.0086, 0.25, 0.3582], ["Se", "8d", 0.1571, 0.0665, 0.8428]], "relaxed_in": "PBE0", "starting_structure": "a measured one from the Crystallography Open Database", "before_relaxation": {"space_group": "Pnma", "cell": {"a": 7.986, "b": 10.614, "c": 6.837}, "sites": [["Cu", "4c", 0.1912, 0.25, 0.0691], ["Cu", "8d", 0.0913, 0.0427, 0.2554], ["Sb", "4c", 0.2511, 0.25, 0.6115], ["Se", "4c", 0.006, 0.25, 0.3643], ["Se", "8d", 0.1611, 0.0658, 0.8447]]}}, "measured": ["Measured at an unlisted temperature: a = 7.986 Å, b = 10.614 Å and c = 6.837 Å (Pfitzner, Zeitschrift für anorganische und allgemeine Chemie 621, 685, 1995; COD 1536567). The relaxed volume is 2.4% larger. In the measured cell, the relaxed fractional coordinates put every atom within 0.09 Å of its measured place."], "notes_on_the_results": {"notes": ["Relaxed Cu₃SbSe₃: space group Pnma, 28 atoms in the primitive cell, 21.18 Å³ per atom, 6.15 g/cm³", "Neighbours: Cu1 has 4 Se (2 at 2.52 and 2 at 2.54 Å) and 2 Cu at 2.64 Å [CuSe₄ tetrahedron, angles 101 to 116°]. Cu2 has 4 Se (3 at 2.39 to 2.45 and 1 at 2.85 Å) and 1 Cu at 2.64 Å [CuSe₄, with angles of 86 to 127°]. Sb has 3 Se (1 at 2.59 and 2 at 2.61 Å) [SbSe₃ trigonal pyramid]. Se1 has 4 Cu (2 at 2.43 and 2 at 2.54 Å) and 1 Sb at 2.59 Å. Se2 has 4 Cu (3 at 2.39 to 2.52 and 1 at 2.85 Å) and 1 Sb at 2.61 Å. The shortest Cu–Sb distance is 3.17 Å.", "DFT ends in this structure both from the starting structure and from a learned potential's guess. Those two relaxations were in r²SCAN, from whose result PBE0 went on.", "Formation energy: −0.278 eV per atom, from fcc Cu (space group Fm-3m), rhombohedral Sb (space group R-3m) and trigonal Se (space group P3_121).", "Magnetism: no moments. No lower state with moments came from a search in r²SCAN, or from a start with high spins in PBE0.", "r²SCAN had relaxed the crystal to 20.73 Å³ per atom.", "Band gap (PBE0): 2.16 eV, indirect, from Γ to the zone-boundary point k = (0, 0.5, 0.5). The least direct gap is 2.39 eV, at a point near k = (0.13, 0, 0). On this structure r²SCAN's gap is 0.85 eV, and its least direct gap is 1.08 eV. Here k is in the reciprocal axes of the conventional cell. PBE0 is meant for wide gaps. In our tests, those that it put under 5 eV were 0.5 eV too wide on average, though ZnO's and AgCl's were a little too narrow."]}, "run_times": {"this_calculation": ["The learned potential PET-MAD, first guess at the structure, which DFT may not use (28 atoms): 16 s on 4 vCPUs (AMD EPYC).", "r²SCAN single point, 6 runs (28 atoms): from 18 s (72 k-points) to 32 s (96 k-points) on 16 vCPUs (AMD EPYC), summing to 2.5 min.", "r²SCAN single point (28 atoms, 12 k-points): 14 s on 4 vCPUs (AMD EPYC).", "r²SCAN relaxation, 2 runs (28 atoms): 32 s (36 k-points, 7 steps) and 36 s (24 k-points, 9 steps) on 16 vCPUs (AMD EPYC).", "PBE0 single point, 3 runs (28 atoms): from 54 s (12 k-points) to 2.1 min (36 k-points) on 32 vCPUs (Intel Xeon), summing to 4.1 min.", "PBE0 single point, 2 runs (28 atoms, 12 k-points): 1.9 min and 9.8 min (spin-polarised) on 32 vCPUs (AMD EPYC).", "PBEsol+U single point (28 atoms, 8 k-points, spin-polarised): 23 s on 4 vCPUs (AMD EPYC).", "PBE0 relaxation (28 atoms, 12 k-points, 8 steps): 1.7 min on 32 vCPUs (AMD EPYC).", "r²SCAN single point with band energies, 4 runs (28 atoms, 54 k-points): from 19 s (bands at 26 k-points) to 32 s (bands at 72 k-points) on 16 vCPUs, summing to 96 s.", "PBE0 single point with band energies (28 atoms, 36 k-points, bands at 2 k-points): 2.2 min on 32 vCPUs (Intel Xeon).", "Together these used 12 vCPU-hours."]}}